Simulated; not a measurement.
{"formula": "CeUVO6", "space_group": "P-31c", "property": "Bader charges", "method": {"name": "r²SCAN+U (U = 1 eV on Ce, 1 eV on uranium and 1 eV on V), with Bader's analysis of the density", "program": "our DFT code", "known_error": "In our tests on over 100 crystals, our DFT code's and VASP's mean charges of an element differed by 0.01 e in the median, and by about 0.3 e at most, in perchlorates, where our DFT code's match a calculation with all the electrons."}, "notes": ["A Bader charge is not an oxidation state: in a salt it's usually smaller, and in an alloy it also counts how the atoms share the space.", "Our own script averages the atoms' charges, and gives any maximum of the density on a bond between two like atoms of a non-metal or metalloid to those atoms.", "The values leave out spin–orbit coupling.", "The remaining notes are on the crystal's structure and ground state.", "The ground state's two gaps alone don't show whether spin–orbit coupling has inverted the bands.", "In our tests on oxides, the gap in r²SCAN with a U missed measured ones by 0.5 eV on average, and was about as often too wide as too narrow.", "r²SCAN+U can choose the wrong magnetic order, or give one to a crystal that really has none."], "structure": {"cell": {"a": 5.404, "c": 10.215}, "sites": [["Ce", "2b", 0, 0, 0], ["U", "2c", "1/3", "2/3", 0.25], ["V", "2d", "2/3", "1/3", 0.25], ["O", "12i", 0.0094, 0.3628, 0.6428]], "relaxed_in": "r²SCAN+U (U = 1 eV on Ce, 1 eV on uranium and 1 eV on V)", "starting_structure": "a calculated one from the Alexandria database"}, "values": {"mean_charges_e": {"Ce": 2.25, "U": 2.97, "V": 1.98, "O": -1.2}, "mean_basin_volumes_Å3": {"Ce": 18.6, "U": 14.3, "V": 7.9, "O": 14.7}}, "ground_state": {"method": "r²SCAN+U", "program": "our DFT code", "energy_above_hull_meV_per_atom": 147, "magnetic_order": "ferromagnetic"}, "run_times": {"this_property": ["Our DFT code, r²SCAN+U single point with Bader charges (18 atoms, 196 k-points, spin-polarised): 41 s on 16 vCPUs (Intel Xeon)."]}}